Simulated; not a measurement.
{"formula": "Ca2MgPd4Sn3", "space_group": "P-4m2", "property": "Mössbauer parameters", "of": {"nucleus": "119Sn"}, "method": {"name": "r²SCAN", "program": "dft", "known_error": "In our tests its isomer shifts missed 27 measured ones by 0.12 mm/s on average, and its splittings were typically a quarter off, and too large for tin(II)."}, "notes": ["The parameters are for atoms at rest. Velocities are for the γ ray of 23.87 keV. The splitting has the sign of eQVzz, for the excited level's tabulated quadrupole moment Q of −132 mb (Stone, IAEA, INDC(NDS)-0833, 2021). A site's number counts its element's sites in the structure's order.", "The isomer shift is against CaSnO₃ or SnO₂, from the density at the nucleus by a straight line that is fitted to the measured shifts of 27 sites. How well it ranks similar crystals hasn't been tested.", "Spin–orbit coupling is left out, which can move the gradients at and beside Sn. In our tests it moved some heavy elements' by next to nothing, and Bi's in Bi₂Se₃ by over half."], "values": {"sites": {"Sn1": {"isomer_shift_mm_per_s": 1.71, "quadrupole_splitting_mm_per_s": 0.2, "Vzz_1e21_V_per_m2": -2.47, "asymmetry": 0, "Vzz_axis": "along c"}, "Sn2": {"isomer_shift_mm_per_s": 1.78, "quadrupole_splitting_mm_per_s": 0.19, "Vzz_1e21_V_per_m2": -2.13, "asymmetry": 0.63, "Vzz_axis": "along c (towards a neighbouring Pd)"}}, "mean_isomer_shift_mm_per_s": 1.76}, "structure": {"cell": {"a": 4.445, "c": 11.089}, "sites": [["Ca", "2g", 0, 0.5, 0.2578], ["Mg", "1a", 0, 0, 0], ["Pd", "1c", 0.5, 0.5, 0.5], ["Pd", "1d", 0, 0, 0.5], ["Pd", "2g", 0, 0.5, 0.8647], ["Sn", "1b", 0.5, 0.5, 0], ["Sn", "2g", 0, 0.5, 0.6299]], "relaxed_in": "r²SCAN", "starting_structure": "a calculated one from the Alexandria database"}, "ground_state": {"method": "r²SCAN", "program": "dft", "energy_above_hull_meV_per_atom": 62, "magnetic_order": "none"}, "notes_on_the_results": {"notes": ["At Sn2, a coarser mesh of k-points changes the quadrupole splitting by 0.02 mm/s.", "By Löwdin's projections, Sn1's valence shell holds 1.50 s and 3.30 p electrons, of which the p orbital along the axis of Vzz holds 1.10 electrons, and the two across it 1.10 each on average; Sn2's valence shell holds 1.43 s and 2.99 p electrons, of which the p orbital along the axis of Vzz holds 0.98 electrons, and the two across it 1.01 each on average. These counts move charge from anions to cations, so they compare only between sites with like neighbours, and to about 0.03 electron. In our tests an imbalance of under 0.2 electron followed the gradient poorly. In a few test crystals an s electron was worth about +3.6 mm/s of shift, and a p electron −0.4."]}, "run_times": {"this_property": ["r²SCAN single point with electric field gradients (10 atoms, 1,690 k-points): 14 s on 16 vCPUs (AMD EPYC).", "r²SCAN single point with electric field gradients (10 atoms, 784 k-points): 70 s on 4 vCPUs (Intel Xeon).", "r²SCAN single point (10 atoms, 384 k-points): 46 s on 4 vCPUs (Intel Xeon).", "Together these used 11 vCPU-minutes."]}}